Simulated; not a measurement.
{"formula": "CsBr", "space_group": "Pm-3m", "property": "the optical frequencies, with the atoms that move in each", "method": {"name": "lattice dynamics at Γ, starting from the crystal as relaxed in PBEsol", "program": "our DFT code", "run_in": "PBEsol", "as_run": ["Our DFT code calculated the vibrations at Γ by perturbation theory in PBEsol, for the relaxed crystal."], "in_general": "The harmonic frequencies at the zone centre of the primitive cell are calculated in the ground state's own method and magnetic order, for a metal or an insulator. They leave out the longitudinal shift, anharmonicity and the rest of the zone, so they can't show that a crystal is stable. Against 15 or more crystals' measurements, r²SCAN's and HSE06's highest frequency was typically 2 or 3% off, more if soft. Our DFT code gives the force constants, or VASP the forces on displaced atoms, from which our own scripts take them. The scripts impose the crystal's symmetry and the acoustic sum rule, and find the modes."}, "notes": ["Our DFT code calculated the vibrations at Γ by perturbation theory in PBEsol, for the relaxed crystal."], "structure": {"cell": {"a": 4.242}, "sites": [["Cs", "1a", 0, 0, 0], ["Br", "1b", 0.5, 0.5, 0.5]], "relaxed_in": "PBEsol", "starting_structure": "a measured one from the Crystallography Open Database"}, "values": {"lowest_optical_vibration_at_Γ_in_cm⁻¹": 69, "highest_vibration_at_Γ_without_the_longitudinal_shift_in_cm⁻¹": 69}, "notes_on_the_results": {"notes": ["Optical vibrations at Γ in cm⁻¹: 69 (×3). Its kinetic energy is 62% Br and 38% Cs. In a polar crystal these are the transverse frequencies.", "Each element's frequency in cm⁻¹, if one of its atoms moved in every primitive cell, all in step, with the other atoms held, as a root mean square over sites and directions: Cs 42 and Br 54. The root mean square of all the frequencies at Γ, with the three acoustic ones as zero, is 49 cm⁻¹."]}, "run_times": {"this_calculation": ["Our DFT code, PBEsol DFPT Γ-point phonons with their ground state (2 atoms, 108 k-points): 2 s on 4 vCPUs (Intel Xeon)."]}}